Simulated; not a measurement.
{"property": "migration barrier of a dopant or an impurity", "host": "GaSb", "host_structure": "zinc-blende", "guest": "Zr", "defect": "interstitial Zr", "charge": 2, "unpaired_electrons": 2, "choice_of_charge": "A rough first look in r²SCAN tried the charges +2, +1 and 0, and set aside 0, for which it had no lowest form that held its carriers. This one was taken as the lowest of the rest over part of the gap. It needn't be the stable one at a given Fermi level.", "definition": "The highest point of the lowest path that was found on which the guest can travel without end in at least one direction, counted from the defect's lowest form (a form is a relaxed local minimum), at a fixed charge and spin. As for diffusion in equilibrium, the path needn't pass through that form, though a guest that starts there has to get out of it first. The guest may take a host atom's site while that atom stays beside it (within 3.3 Å for the lowest form, unless the path has a lower one, and about 4.7 Å on the way, or 0.3 Å more in the larger cell). It leaves out the energy to form the defect, and any trapping at others.", "method": "Plane-wave PAW DFT in our DFT code, on the host's r²SCAN lattice, with the supercell fixed and all atoms free. Forms were relaxed from many starts and joined by climbing-image elastic bands, in r²SCAN at 420 eV, in 64 sites with 2×2×2 k-points. The search then went on from its low forms and hops in 128 sites with one mean-value k-point. In all it took 156 relaxations and 89 bands in r²SCAN. r²SCAN's barrier is from single points on the deciding structures, at 520 eV with 2×2×2 k-points. HSE06's adds to each of those the change from r²SCAN to HSE06 in the 64-site cell, where both relaxed the forms and the bands. HSE06 had no search of its own. The number of unpaired electrons was held, and a path on which it changes could be lower. A charged cell has a uniform background, and no correction, which would nearly cancel in a barrier. There is no zero-point, thermal, spin–orbit or added dispersion term.", "known_errors": "Against measured barriers of interstitials, r²SCAN missed 13 in covalent semiconductors, mostly silicon, by 0.11 eV on average (at worst 0.75 too low); 5 of H, Li and He in TiO₂, SnO₂ and In₂O₃ by 0.42 eV on average (at worst 1.15 too low); and 10 loosely measured ones, most in nitrides, by 0.43 eV on average (at worst 1.15 too low). HSE06 did about as well. None was of a halogen or in HfO₂, ZrO₂ or Al₂O₃, and a measured barrier can include trapping or be along a harder direction. The search can miss a lower form or path. A second one, with other random starts and twice the effort, moved 3 of 97 barriers by over 0.1 eV. VASP, on the same structures, came within 0.02 eV of 18 r²SCAN barriers of closed-shell defects in hosts with a gap, on average, and 0.11 at worst.", "doubts": ["Some of these results are doubtful; see the notes after them."], "migration_barrier_eV": {"r2SCAN": 1.71, "HSE06": null}, "r2SCAN_barrier_is_for_travel": "in all three dimensions", "why_null": {"HSE06": "Its elastic band in the smaller cell didn't converge to a saddle."}, "directions": {"about": "These are r²SCAN's as relaxed, and those by extent count from form A. Directions and planes are in the conventional cell, and stand for their equivalents, which together may span more dimensions than one path does. All but the lowest had a lighter search, and so are upper bounds.", "r2SCAN_barriers_by_extent_of_travel_eV": {"in all three dimensions": 1.72}}, "path": {"about": "Structures and energies here are r²SCAN's as relaxed, before the final single points, and energies count from form A. A letter stands for all of a form's copies by symmetry, and a hop may be taken either way. Up to five of the lowest forms are listed, with those on the path. Other atoms than those named may lie well off their sites. A hop's end can differ from its form's energy, since with few k-points the copies do, and since nearly alike structures count as one form.", "forms": {"A": {"r2SCAN_energy_eV": 0.0, "is": "Zr between the sites. Nearest to the guest are 4 Ga at 2.77 to 2.87 Å and 6 Sb at 3.06 to 3.18 Å."}, "B": {"r2SCAN_energy_eV": 0.83, "is": "Zr between the sites. Nearest to the guest are 4 Sb at 2.83 to 2.84 Å, 1 Ga at 2.83 Å and 5 Ga at 3.17 to 3.33 Å."}, "C": {"r2SCAN_energy_eV": 1.42, "is": "Zr on a site of Ga, with a displaced Ga atom 2.7 Å from it. Nearest to the guest are 1 Ga at 2.73 Å and 4 Sb at 2.82 to 2.85 Å."}, "D": {"r2SCAN_energy_eV": 1.79, "is": "Zr on a site of Ga, with a displaced Ga atom 2.8 Å from it. Nearest to the guest are 1 Ga at 2.78 Å and 4 Sb at 2.82 to 2.87 Å."}}, "hops": [{"hop": 1, "between": ["A", "B"], "largest_moves": "Zr by 2.6 Å", "r2SCAN_energies_along_it_eV": [0.06, 0.06, 0.87, 1.72, 1.5, 0.97, 0.89], "is_the_highest": true, "its_moments_or_occupations_change_on_the_way": true}], "a_sequence_of_hops_that_repeats": [1, 1], "at_the_highest_saddle": "Nearest to the guest are 3 Ga at 2.74 to 2.79 Å and 3 Sb at 2.80 to 2.81 Å."}, "other_spins_with_energies_over_this_lowest_form": [{"unpaired_electrons": 0, "is_a_closed_shell": true, "lowest_form_eV": {"r2SCAN": 0.26}, "top_of_its_path_eV": {"r2SCAN": 1.59}}], "r2SCAN_as_relaxed_by_sites_in_the_supercell_eV": {"64": 1.74, "128": 1.72, "64, for the larger cell's form and saddle": 1.75}, "structures": {"about": "The cells are the host's r²SCAN ones. The atoms are those within 4.5 Å of the guest, in Å from it, as r²SCAN relaxed them. The saddle needn't lie beside the lowest form.", "space_group": "F-43m (216)", "conventional_cell_ang": [[6.132, 0.0, 0.0], [0.0, 6.132, 0.0], [0.0, 0.0, 6.132]], "supercell_ang": [[0.0, 12.265, 12.265], [12.265, 0.0, 12.265], [12.265, 12.265, 0.0]], "lowest_form": ["Zr 0.00 0.00 0.00", "Ga 1.63 -1.55 1.62", "Ga 1.63 1.62 -1.55", "Ga -1.55 1.65 1.65", "Ga -1.63 -1.67 -1.67", "Sb -3.06 -0.01 -0.01", "Sb -0.02 -0.02 -3.09", "Sb -0.02 -3.09 -0.02", "Sb 0.00 3.17 0.01", "Sb 0.00 0.02 3.17", "Sb 3.18 0.01 0.01"], "highest_saddle": ["Zr 0.00 0.00 0.00", "Ga 0.90 2.44 -0.87", "Ga 0.90 -0.87 2.44", "Ga -2.49 -0.88 -0.88", "Sb -0.81 -2.58 0.73", "Sb -0.80 0.73 -2.58", "Sb 2.61 0.73 0.73", "Ga -2.28 2.20 2.21", "Sb -0.74 3.79 0.71", "Sb -0.74 0.71 3.80", "Sb -3.89 0.71 0.71", "Sb 2.32 -2.33 -2.33", "Ga 0.82 -3.97 -0.87", "Ga 0.82 -0.87 -3.97", "Ga 4.00 -0.87 -0.87"]}, "notes_on_the_results": {"doubts": ["If the spin changes on the way, to 0 unpaired electrons, the barrier in r²SCAN could be as low as 1.59 eV. The crossing between the spins wasn't calculated."]}, "warnings_in_any_run_including_those_set_aside": {"cutoff_below_recommended": "The cutoff of 420 eV is below the recommended 500 eV.", "changed_orbitals": "An atom's p, d or f electrons moved to other orbitals or atoms between two SCF runs.", "changed_spin": "The magnetic moment of an atom or the cell changed by 0.6 Bohr magnetons between two SCF runs.", "neb_electronic_states": "The barrier may be based on energies from two different electronic states.", "neb_end_point": "The last end point has a residual force of 0.148 eV/Å, so the barrier from this end point is underestimated.", "barrier_in_doubt": "Irregular forces or failed SCFs left it unclear whether the highest-energy image is a first-order saddle point.", "gap_may_close": "The band gap may be spurious or overestimated because this calculation uses exact exchange with too few k-points.", "lost_moment": "An atom or the cell lost its initial magnetic moment."}, "run_times": ["a first look at one charge, with several r²SCAN relaxations side by side, in our DFT code (65 atoms): 1,641 s on 16 vCPUs (AMD EPYC).", "a stretch of the search, which is many r²SCAN relaxations and elastic bands, in our DFT code, 6 runs (65 to 129 atoms): 5,108 to 7,917 s each on 32 vCPUs (AMD EPYC, Intel Xeon).", "r²SCAN single point, in our DFT code, 6 runs (65 atoms): 33 to 127 s each on 16 vCPUs (AMD EPYC).", "a stretch of the search, which is many r²SCAN relaxations and elastic bands, in our DFT code, 8 runs (65 to 129 atoms): 5,793 to 7,268 s each on 16 vCPUs (AMD EPYC).", "r²SCAN single point, at the higher cutoff and on the finer mesh, in our DFT code, 7 runs (129 atoms): 217 to 862 s each on 16 vCPUs (AMD EPYC, Intel Xeon).", "relaxations in r²SCAN and then in HSE06, in our DFT code, 2 runs (65 atoms): 575 to 1,385 s each on 16 vCPUs (AMD EPYC, Intel Xeon).", "elastic bands in r²SCAN and then in HSE06, with their ends' relaxations, in our DFT code, 8 runs (65 atoms): 1,137 to 4,740 s each on 32 vCPUs (AMD EPYC, Intel Xeon).", "HSE06 single point, in our DFT code, 2 runs (65 atoms): 317 to 552 s each on 16 vCPUs (AMD EPYC).", "HSE06 single point, in our DFT code (65 atoms): 668 s on 32 vCPUs (AMD EPYC).", "r²SCAN single points that test a closed shell against spin-polarised states, in our DFT code (129 atoms): 564 s on 16 vCPUs (AMD EPYC).", "r²SCAN and HSE06 single points that test a closed shell against spin-polarised states, in our DFT code, 2 runs (65 atoms): 1,519 to 2,319 s each on 16 vCPUs (AMD EPYC).", "r²SCAN and HSE06 single points that test a closed shell against spin-polarised states, in our DFT code (65 atoms): 1,595 s on 32 vCPUs (Intel Xeon)."]}